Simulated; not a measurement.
{"formula": "K2IrBr6", "space_group": "Fm-3m", "property": "electric field gradients and quadrupole couplings", "method": {"name": "r²SCAN+rVV10", "program": "dft", "known_error": "In our tests on 74 crystals, none a known magnet or with a U, 83 quadrupole couplings lay typically 10% from the measured ones, but small ones can be far off, and in four salts with nearly degenerate d orbitals Fe's Mössbauer splittings were mostly 1.6 to 3 times too large."}, "notes": ["The gradients are for atoms at rest. Vzz is the tensor's principal value of largest size. A coupling is the size of eQVzz/h, for the isotope's tabulated quadrupole moment Q (Stone, IAEA, INDC(NDS)-0833, 2021).", "Spin–orbit coupling is left out, which can move the gradients at and beside Ir. In our tests it moved some heavy elements' by next to nothing, and Bi's in Bi₂Se₃ by over half.", "The gradients are those of the magnetic state, whose order, uneven filling of the orbitals or slight distortion can give a site a gradient or an asymmetry that the structure's symmetry forbids. Where it makes a site's atoms differ, the largest is given. An NQR line leaves out the hyperfine field of that order, which would split it.", "The remaining notes are on the crystal's structure and ground state.", "Without a U, r²SCAN+rVV10 can turn an insulating oxide or halide with moments into a metal.", "The magnetic orders were compared without spin–orbit coupling, which is strong on Ir, and can change which is lowest.", "r²SCAN+rVV10 can give a metal moments that are too large, or that the real one lacks, and can choose the wrong order."], "caution": "The crystal's structure or ground state is in some doubt; see the notes after the results.", "structure": {"cell": {"a": 10.167}, "sites": [["K", "8c", 0.25, 0.25, 0.25], ["Ir", "4a", 0, 0, 0], ["Br", "24e", 0.2432, 0, 0]], "relaxed_in": "r²SCAN+rVV10", "starting_structure": "a calculated one from the Materials Cloud three-dimensional crystals database, as copied in the data set Massive Atomic Diversity"}, "values": {"sites": {"K": {"Vzz_1e21_V_per_m2": 0.0}, "Ir": {"Vzz_1e21_V_per_m2": 0.0}, "Br": {"Vzz_1e21_V_per_m2": 41.6, "asymmetry": 0.0, "Vzz_axis": "along ⟨100⟩ (towards a neighbouring Ir)", "isotope": "79Br", "quadrupole_coupling_size_MHz": 310, "highest_NQR_line_MHz": 155}}}, "ground_state": {"method": "r²SCAN+rVV10", "program": "dft", "energy_above_hull_meV_per_atom": 8, "magnetic_order": "ferromagnetic"}, "notes_on_the_results": {"notes": ["Among the atoms of Br, Vzz lies along 3 different directions.", "By Löwdin's projections, Br's p orbital along the axis of Vzz holds 1.55 electrons, and the two across it 1.92 each on average. These counts move charge from anions to cations, so they compare only between sites with like neighbours, and to about 0.03 electron. In our tests such counts followed large changes of a gradient, but not always those of about 10%.", "The remaining notes are on the crystal's structure and ground state.", "The crystal lies 8 meV per atom above another structure of this formula, one built by analogy with a form of K₂SnBr₆, in space group P4/mnc.", "The Ir ions lie on a symmetry axis and, by a rough count from the net moment, may have their d level partly filled. Uniform strains that split it led to no clearly lower state, but no run started from a Jahn–Teller distortion that alternates from ion to ion. So r²SCAN+rVV10 could have missed a gap that needs such a distortion, or an order of the orbitals or charges.", "Spin–orbit coupling takes the ground state's largest spin moment from 0.51 to 0.19 μB."]}, "run_times": {"this_property": ["r²SCAN+rVV10 single point with electric field gradients, 2 runs (9 atoms, spin-polarised): 12 s (9×9×9 k-mesh) and 24 s (12×12×12 k-mesh) on 16 vCPUs (AMD EPYC).", "r²SCAN+rVV10 single point (9 atoms, 8×8×8 k-mesh, spin-polarised): 14 s on 16 vCPUs (AMD EPYC).", "Together these used 13 vCPU-minutes."]}}